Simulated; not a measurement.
{"series": "On fluorides and fluorinated surfaces, BCl₃ hands one Cl to a metal atom that has 2 already, and leaves with one of the surface's halogen atoms", "what_changes": "the surface", "about": "These values are gathered from the members' own records, and the series may have further members that aren't given here. A pair of members is compared in the methods that have both. The methods disagree on it if two put it in opposite orders, each by more than any stated margin, and it's otherwise too close to tell if one is within that margin. Signs are counted likewise. A percentage is null where the mean size is within the margin. Agreement between methods doesn't show that they're right.", "quantities": [{"quantity": "the barrier from the lowest earlier minimum on the surface to the saddle, in eV", "methods_and_checks": ["A model of a step in thermal atomic layer etching. Materials and reagents are varied systematically, so this pair needn't be a known or workable etch. A star marks what is bound to the surface. Each gas is the one written molecule, though some would condense or form dimers, as those of Al and Ga do strongly. Plane-wave PAW DFT on slabs in the DFT code, with no zero-point terms. A learned potential proposed the structures, r²SCAN+rVV10 converged them, and any other method is a single point on those. This sort missed our check against the temperatures at which chlorosilanes begin to exchange Cl for F on fluoride powders, which tests only an order. Over 14 cases, the path's highest point over the free reagent in r²SCAN+rVV10 put 16 of 22 like pairs (73%) in the measured order, where the mark was 75% and chance gives 50%. No other reagent or sort of surface was tested. Si(CH₃)₄, which doesn't react, lay above SiCl₄ on 5 of the 5 fluorides that have both values, where the mark was 5 of 6. No single step's measured barrier was found. RPBE has no dispersion term, so can put a state that dispersion binds, as it does a large adsorbed molecule, far too high. The methods' agreement is therefore also counted without it. A search with twice the effort and another seed led DFT to a highest saddle or a product over 0.1 eV lower in 8 of 28 repeated cases (by up to 1.19 eV), and to another sort of outcome in 3. On bare oxides alone, it found a lower one in 4 of 7. "], "members": [{"member": "GaF₃(01-12) at its fivefold site", "note": "F* + BCl₃ → Cl* + BFCl₂. B goes to a terminal F that isn't bonded to that Ga atom. The B–F bond is already made at the path's start, so its saddle is only a later part's, and an earlier one may lie higher. The path starts after a move of one of the surface's F, whose barrier is unknown. Other bonds have also changed by the path's end. The forms with several ligands are from one search alone. Its starting surface may be metastable. Its own record lists a doubt.", "r²SCAN+rVV10": 1.98, "HSE06-D3(BJ)": 1.85, "rev-vdW-DF2": 1.69, "RPBE": 1.26, "ωB97M-V": 1.94}, {"member": "HfF₄(100)", "note": "No reliable value was found."}, {"member": "InF₃(01-12)", "note": "F* + BCl₃ → Cl* + BFCl₂. B goes to a bridging F that isn't bonded to that In atom. In r²SCAN+rVV10 this path's own products lie 0.5 eV above the saddle. Other bonds have also changed by the path's end. The forms with several ligands are from one search alone. Its starting surface may be metastable. Its own record lists a doubt. Its saddle is very loose, or another motion's.", "r²SCAN+rVV10": 0.91, "HSE06-D3(BJ)": 0.91, "rev-vdW-DF2": 0.8, "RPBE": 0.9, "ωB97M-V": 0.81}, {"member": "LaF₃(0001)", "note": "F* + BCl₃ → Cl* + BFCl₂. B goes to a bridging F of the same La atom. The B–F bond forms before the path's start. Any barrier on the way into that adduct is unknown. In r²SCAN+rVV10 this path's own products lie 0.2 eV above the saddle. The forms with several ligands are from one search alone. Its own record lists a doubt. Its saddle is very loose, or another motion's.", "r²SCAN+rVV10": 0.28, "HSE06-D3(BJ)": 0.26, "rev-vdW-DF2": 0.26, "RPBE": 0.17, "ωB97M-V": 0.31}, {"member": "ScF₃(100) at its fivefold site", "note": "F* + BCl₃ → Cl* + BFCl₂. B goes to a terminal F that isn't bonded to that Sc atom. The B–F bond is already made at the path's start, so its saddle is only a later part's, and an earlier one may lie higher. In r²SCAN+rVV10 this path's own products lie 0.4 eV above the saddle. Other bonds have also changed by the path's end. Another bond has changed by its saddle, so its barrier may be partly another reaction's. The forms with several ligands are from one search alone. Its starting surface may be metastable. Other bonds changed too, so its value isn't this step's."}, {"member": "SnF₄(001)", "note": "F* + BCl₃ → Cl* + BFCl₂. B goes to a terminal F that isn't bonded to that Sn atom. The forms with several ligands are from one search alone. Its starting surface lies 0.1 eV above its lowest form. Its starting surface may be metastable. Its own record lists a doubt.", "r²SCAN+rVV10": 0.6, "HSE06-D3(BJ)": 0.72, "rev-vdW-DF2": 0.46, "RPBE": 0.77, "ωB97M-V": 0.58}, {"member": "fluorinated monoclinic HfO₂(-111), with 18.3 F per nm²", "note": "F* + BCl₃ → Cl* + BFCl₂. B goes to a bridging F of the same Hf atom. The B–F bond is already made at the path's start, so its saddle is only a later part's, and an earlier one may lie higher. The path starts after a move of one of the surface's F, whose barrier is unknown. In r²SCAN+rVV10 this path's own products lie 0.3 eV above the saddle. The forms with several ligands are from one search alone. Before this step the metal atom has already moved 2.8 Å from its site. Its own record lists a doubt.", "r²SCAN+rVV10": 0.2, "HSE06-D3(BJ)": 0.2, "rev-vdW-DF2": 0.14, "RPBE": -0.17, "ωB97M-V": 0.22}, {"member": "fluorinated monoclinic ZrO₂(-111), with 18.0 F per nm²", "note": "F* + BCl₃ → Cl* + BFCl₂. B goes to a bridging F that isn't bonded to that Zr atom. The path also pulls the metal atom from its site. The forms with several ligands are from one search alone. Its starting surface may be metastable. Its own record lists a doubt.", "r²SCAN+rVV10": 0.9, "HSE06-D3(BJ)": 0.91, "rev-vdW-DF2": 0.8, "RPBE": 0.45, "ωB97M-V": 0.97}, {"member": "fluorinated α-Al₂O₃(0001), with 10.2 F per nm²", "note": "F* + BCl₃ → Cl* + BFCl₂. B goes to a terminal F that isn't bonded to that Al atom. Once the gas had left, the ligand moved to another atom. The forms with several ligands are from one search alone. Its starting surface may be metastable. No saddle was found on its path, and the barrier is unknown."}, {"member": "fluorinated α-Al₂O₃(0001), with 15.3 F per nm²", "note": "F* + BCl₃ → Cl* + BFCl₂. B goes to a bridging F of the same Al atom. The path also pulls the metal atom from its site. In r²SCAN+rVV10 another proposed path, which wasn't followed, has a saddle 0.3 eV lower. The forms with several ligands are from one search alone. Its own record lists a doubt.", "r²SCAN+rVV10": 2.07, "HSE06-D3(BJ)": 2.13, "rev-vdW-DF2": 1.76, "RPBE": 1.4, "ωB97M-V": 2.11}, {"member": "fluorinated β-Ga₂O₃(010), with 11.6 F per nm²", "note": "F* + BCl₃ → Cl* + BFCl₂. B goes to a terminal F that isn't bonded to that Ga atom. Once the gas had left, the ligand moved to another atom. It's on the prepared surface, which can rebuild to a lower form. The forms with several ligands are from one search alone. Its starting surface may be metastable. No saddle was found on its path, and the barrier is unknown."}, {"member": "α-AlF₃(01-12) at its fivefold site", "note": "F* + BCl₃ → Cl* + BFCl₂. B goes to a terminal F that isn't bonded to that Al atom. Once the gas had left, the ligand moved to another atom. The forms with several ligands are from one search alone. Its starting surface may be metastable. No saddle was found on its path, and the barrier is unknown."}, {"member": "α-AlF₃(01-12) at its sixfold site", "note": "F* + BCl₃ → Cl* + BFCl₂. B goes to a bridging F of the same Al atom. In r²SCAN+rVV10 this path's own products lie 0.5 eV above the saddle. No path was converged up to one of its minima, so a higher saddle may lie there. The forms with several ligands are from one search alone. Its starting surface may be metastable. Its path ends far above the lowest product."}, {"member": "α-AlF₃(01-12) with one added AlF₃ unit", "note": "F* + BCl₃ → Cl* + BFCl₂. B goes to a bridging F of the same Al atom. No path was converged up to one of its minima, so a higher saddle may lie there. Other bonds have also changed by the path's end. Another bond has changed by its saddle, so its barrier may be partly another reaction's. The forms with several ligands are from one search alone. Its starting surface lies 0.1 eV above its lowest form. Its starting surface may be metastable. Its own record lists a doubt. It counts from the gas bound at another site.", "r²SCAN+rVV10": 1.58, "HSE06-D3(BJ)": 1.46, "rev-vdW-DF2": 1.37, "RPBE": 1.11, "ωB97M-V": 1.55}, {"member": "β-ZrF₄(100)", "note": "F* + BCl₃ → Cl* + BFCl₂. B goes to a bridging F of the same Zr atom. The forms with several ligands are from one search alone. Its starting surface may be metastable. Its own record lists a doubt.", "r²SCAN+rVV10": 0.9, "HSE06-D3(BJ)": 0.9, "rev-vdW-DF2": 0.84, "RPBE": 0.9, "ωB97M-V": 0.95}], "agreement": {"margin": 0.03, "all methods but RPBE": {"on_each_member's_sign": {"agree": 9, "disagree": 0}, "on_each_pair's_order": {"agree": 33, "disagree": 0, "too_close_to_tell": 3}}, "all methods": {"on_each_member's_sign": {"agree": 8, "disagree": 1}, "on_each_pair's_order": {"agree": 32, "disagree": 2, "too_close_to_tell": 2}}, "HSE06-D3(BJ) against r²SCAN+rVV10": {"on_each_member's_sign": {"agree": 9, "disagree": 0}, "on_each_pair's_order": {"agree": 33, "disagree": 0, "too_close_to_tell": 3}, "mean_difference": -0.00889, "mean_absolute_difference_as_percent_of_the_mean_size": 4.9, "mean_absolute_difference_in_changes_between_members_as_percent_of_their_mean_size": 11.0}, "rev-vdW-DF2 against r²SCAN+rVV10": {"on_each_member's_sign": {"agree": 9, "disagree": 0}, "on_each_pair's_order": {"agree": 33, "disagree": 0, "too_close_to_tell": 3}, "mean_difference": -0.144, "mean_absolute_difference_as_percent_of_the_mean_size": 13.8, "mean_absolute_difference_in_changes_between_members_as_percent_of_their_mean_size": 15.1}, "ωB97M-V against r²SCAN+rVV10": {"on_each_member's_sign": {"agree": 9, "disagree": 0}, "on_each_pair's_order": {"agree": 33, "disagree": 0, "too_close_to_tell": 3}, "mean_difference": 0.00222, "mean_absolute_difference_as_percent_of_the_mean_size": 4.2, "mean_absolute_difference_in_changes_between_members_as_percent_of_their_mean_size": 7.8}, "RPBE against r²SCAN+rVV10": {"on_each_member's_sign": {"agree": 8, "disagree": 1}, "on_each_pair's_order": {"agree": 32, "disagree": 1, "too_close_to_tell": 3}, "mean_difference": -0.292, "mean_absolute_difference_as_percent_of_the_mean_size": 31.5, "mean_absolute_difference_in_changes_between_members_as_percent_of_their_mean_size": 46.9}}}, {"quantity": "the largest rise on the whole way from the reactants to the products, any desorption included, in eV", "methods_and_checks": ["A model of a step in thermal atomic layer etching. Materials and reagents are varied systematically, so this pair needn't be a known or workable etch. A star marks what is bound to the surface. Each gas is the one written molecule, though some would condense or form dimers, as those of Al and Ga do strongly. Plane-wave PAW DFT on slabs in the DFT code, with no zero-point terms. A learned potential proposed the structures, r²SCAN+rVV10 converged them, and any other method is a single point on those. This sort missed our check against the temperatures at which chlorosilanes begin to exchange Cl for F on fluoride powders, which tests only an order. Over 14 cases, the path's highest point over the free reagent in r²SCAN+rVV10 put 16 of 22 like pairs (73%) in the measured order, where the mark was 75% and chance gives 50%. No other reagent or sort of surface was tested. Si(CH₃)₄, which doesn't react, lay above SiCl₄ on 5 of the 5 fluorides that have both values, where the mark was 5 of 6. No single step's measured barrier was found. RPBE has no dispersion term, so can put a state that dispersion binds, as it does a large adsorbed molecule, far too high. The methods' agreement is therefore also counted without it. A search with twice the effort and another seed led DFT to a highest saddle or a product over 0.1 eV lower in 8 of 28 repeated cases (by up to 1.19 eV), and to another sort of outcome in 3. On bare oxides alone, it found a lower one in 4 of 7. "], "members": [{"member": "GaF₃(01-12) at its fivefold site", "note": "F* + BCl₃ → Cl* + BFCl₂. B goes to a terminal F that isn't bonded to that Ga atom. The B–F bond is already made at the path's start, so its saddle is only a later part's, and an earlier one may lie higher. The path starts after a move of one of the surface's F, whose barrier is unknown. Other bonds have also changed by the path's end. No deeper bound state was searched for in this case. The forms with several ligands are from one search alone. Its starting surface may be metastable. Its own record lists a doubt.", "r²SCAN+rVV10": 1.98, "HSE06-D3(BJ)": 1.85, "rev-vdW-DF2": 1.69, "RPBE": 1.34, "ωB97M-V": 1.94}, {"member": "HfF₄(100)", "note": "F* + BCl₃ → Cl* + BFCl₂. B goes to a terminal F that isn't bonded to that Hf atom. The forms with several ligands are from one search alone. Its starting surface may be metastable. Its path ends far above the lowest product."}, {"member": "InF₃(01-12)", "note": "F* + BCl₃ → Cl* + BFCl₂. B goes to a bridging F that isn't bonded to that In atom. In r²SCAN+rVV10 this path's own products lie 0.5 eV above the saddle. Other bonds have also changed by the path's end. The forms with several ligands are from one search alone. Its starting surface may be metastable. Its path ends far above the lowest product."}, {"member": "LaF₃(0001)", "note": "F* + BCl₃ → Cl* + BFCl₂. B goes to a bridging F of the same La atom. The B–F bond forms before the path's start. Any barrier on the way into that adduct is unknown. In r²SCAN+rVV10 this path's own products lie 0.2 eV above the saddle. The forms with several ligands are from one search alone. In r²SCAN+rVV10 it is the leaving molecule's desorption (with any later settling of the surface), after the exchange, from the most strongly bound state that a separate search found, into which no path was calculated. Along the path alone it's 0.51 eV. Its own record lists a doubt.", "r²SCAN+rVV10": 1.22, "HSE06-D3(BJ)": 1.25, "rev-vdW-DF2": 0.97, "RPBE": 0.17, "ωB97M-V": 1.25}, {"member": "ScF₃(100) at its fivefold site", "note": "F* + BCl₃ → Cl* + BFCl₂. B goes to a terminal F that isn't bonded to that Sc atom. The B–F bond is already made at the path's start, so its saddle is only a later part's, and an earlier one may lie higher. In r²SCAN+rVV10 this path's own products lie 0.4 eV above the saddle. Other bonds have also changed by the path's end. Another bond has changed by its saddle, so its barrier may be partly another reaction's. The forms with several ligands are from one search alone. Its starting surface may be metastable. Other bonds changed too, so its value isn't this step's."}, {"member": "SnF₄(001)", "note": "F* + BCl₃ → Cl* + BFCl₂. B goes to a terminal F that isn't bonded to that Sn atom. A rearrangement probably hides the desorption's cost, so it may be far too low. The forms with several ligands are from one search alone. Its starting surface lies 0.1 eV above its lowest form. Its starting surface may be metastable. Its own record lists a doubt.", "r²SCAN+rVV10": 0.6, "HSE06-D3(BJ)": 0.72, "rev-vdW-DF2": 0.46, "RPBE": 0.91, "ωB97M-V": 0.58}, {"member": "fluorinated monoclinic HfO₂(-111), with 18.3 F per nm²", "note": "F* + BCl₃ → Cl* + BFCl₂. B goes to a bridging F of the same Hf atom. The B–F bond is already made at the path's start, so its saddle is only a later part's, and an earlier one may lie higher. The path starts after a move of one of the surface's F, whose barrier is unknown. In r²SCAN+rVV10 this path's own products lie 0.3 eV above the saddle. The forms with several ligands are from one search alone. Before this step the metal atom has already moved 2.8 Å from its site. Its rise runs up to a product that has a lower form."}, {"member": "fluorinated monoclinic ZrO₂(-111), with 18.0 F per nm²", "note": "F* + BCl₃ → Cl* + BFCl₂. B goes to a bridging F that isn't bonded to that Zr atom. The path also pulls the metal atom from its site. The forms with several ligands are from one search alone. Its starting surface may be metastable. Its own record lists a doubt.", "r²SCAN+rVV10": 0.9, "HSE06-D3(BJ)": 0.91, "rev-vdW-DF2": 0.8, "RPBE": 0.82, "ωB97M-V": 0.97}, {"member": "fluorinated α-Al₂O₃(0001), with 10.2 F per nm²", "note": "F* + BCl₃ → Cl* + BFCl₂. B goes to a terminal F that isn't bonded to that Al atom. Once the gas had left, the ligand moved to another atom. The forms with several ligands are from one search alone. Its starting surface may be metastable. No saddle was found on its path, and the barrier is unknown."}, {"member": "fluorinated α-Al₂O₃(0001), with 15.3 F per nm²", "note": "F* + BCl₃ → Cl* + BFCl₂. B goes to a bridging F of the same Al atom. The path also pulls the metal atom from its site. In r²SCAN+rVV10 another proposed path, which wasn't followed, has a saddle 0.3 eV lower. The forms with several ligands are from one search alone. Its own record lists a doubt.", "r²SCAN+rVV10": 2.07, "HSE06-D3(BJ)": 2.13, "rev-vdW-DF2": 1.76, "RPBE": 1.6, "ωB97M-V": 2.11}, {"member": "fluorinated β-Ga₂O₃(010), with 11.6 F per nm²", "note": "F* + BCl₃ → Cl* + BFCl₂. B goes to a terminal F that isn't bonded to that Ga atom. Once the gas had left, the ligand moved to another atom. It's on the prepared surface, which can rebuild to a lower form. The forms with several ligands are from one search alone. Its starting surface may be metastable. No saddle was found on its path, and the barrier is unknown."}, {"member": "α-AlF₃(01-12) at its fivefold site", "note": "F* + BCl₃ → Cl* + BFCl₂. B goes to a terminal F that isn't bonded to that Al atom. Once the gas had left, the ligand moved to another atom. The forms with several ligands are from one search alone. Its starting surface may be metastable. No saddle was found on its path, and the barrier is unknown."}, {"member": "α-AlF₃(01-12) at its sixfold site", "note": "F* + BCl₃ → Cl* + BFCl₂. B goes to a bridging F of the same Al atom. In r²SCAN+rVV10 this path's own products lie 0.5 eV above the saddle. No path was converged up to one of its minima, so a higher saddle may lie there. The forms with several ligands are from one search alone. Its starting surface may be metastable. Its path ends far above the lowest product."}, {"member": "α-AlF₃(01-12) with one added AlF₃ unit", "note": "F* + BCl₃ → Cl* + BFCl₂. B goes to a bridging F of the same Al atom. No path was converged up to one of its minima, so a higher saddle may lie there. Other bonds have also changed by the path's end. Another bond has changed by its saddle, so its barrier may be partly another reaction's. No deeper bound state was searched for in this case. The forms with several ligands are from one search alone. Its starting surface lies 0.1 eV above its lowest form. Its starting surface may be metastable. Its own record lists a doubt. It counts from the gas bound at another site.", "r²SCAN+rVV10": 1.58, "HSE06-D3(BJ)": 1.46, "rev-vdW-DF2": 1.37, "RPBE": 1.28, "ωB97M-V": 1.55}, {"member": "β-ZrF₄(100)", "note": "F* + BCl₃ → Cl* + BFCl₂. B goes to a bridging F of the same Zr atom. No deeper bound state was searched for in this case. A rearrangement probably hides the desorption's cost, so it may be far too low. The forms with several ligands are from one search alone. Its starting surface may be metastable. Its own record lists a doubt.", "r²SCAN+rVV10": 0.9, "HSE06-D3(BJ)": 0.9, "rev-vdW-DF2": 0.84, "RPBE": 1.41, "ωB97M-V": 0.95}], "agreement": {"margin": 0.03, "all methods but RPBE": {"on_each_member's_sign": {"agree": 7, "disagree": 0}, "on_each_pair's_order": {"agree": 20, "disagree": 0, "too_close_to_tell": 1}}, "all methods": {"on_each_member's_sign": {"agree": 7, "disagree": 0}, "on_each_pair's_order": {"agree": 14, "disagree": 6, "too_close_to_tell": 1}}, "HSE06-D3(BJ) against r²SCAN+rVV10": {"on_each_member's_sign": {"agree": 7, "disagree": 0}, "on_each_pair's_order": {"agree": 20, "disagree": 0, "too_close_to_tell": 1}, "mean_difference": -0.00429, "mean_absolute_difference_as_percent_of_the_mean_size": 5.1, "mean_absolute_difference_in_changes_between_members_as_percent_of_their_mean_size": 15.7}, "rev-vdW-DF2 against r²SCAN+rVV10": {"on_each_member's_sign": {"agree": 7, "disagree": 0}, "on_each_pair's_order": {"agree": 20, "disagree": 0, "too_close_to_tell": 1}, "mean_difference": -0.194, "mean_absolute_difference_as_percent_of_the_mean_size": 14.7, "mean_absolute_difference_in_changes_between_members_as_percent_of_their_mean_size": 17.1}, "ωB97M-V against r²SCAN+rVV10": {"on_each_member's_sign": {"agree": 7, "disagree": 0}, "on_each_pair's_order": {"agree": 20, "disagree": 0, "too_close_to_tell": 1}, "mean_difference": 0.0143, "mean_absolute_difference_as_percent_of_the_mean_size": 3.0, "mean_absolute_difference_in_changes_between_members_as_percent_of_their_mean_size": 7.6}, "RPBE against r²SCAN+rVV10": {"on_each_member's_sign": {"agree": 7, "disagree": 0}, "on_each_pair's_order": {"agree": 14, "disagree": 6, "too_close_to_tell": 1}, "mean_difference": -0.246, "mean_absolute_difference_as_percent_of_the_mean_size": 36.3, "mean_absolute_difference_in_changes_between_members_as_percent_of_their_mean_size": 96.1}}}, {"quantity": "the saddle's energy from the gas, in eV", "methods_and_checks": ["A model of a step in thermal atomic layer etching. Materials and reagents are varied systematically, so this pair needn't be a known or workable etch. A star marks what is bound to the surface. Each gas is the one written molecule, though some would condense or form dimers, as those of Al and Ga do strongly. Plane-wave PAW DFT on slabs in the DFT code, with no zero-point terms. A learned potential proposed the structures, r²SCAN+rVV10 converged them, and any other method is a single point on those. This sort missed our check against the temperatures at which chlorosilanes begin to exchange Cl for F on fluoride powders, which tests only an order. Over 14 cases, the path's highest point over the free reagent in r²SCAN+rVV10 put 16 of 22 like pairs (73%) in the measured order, where the mark was 75% and chance gives 50%. No other reagent or sort of surface was tested. Si(CH₃)₄, which doesn't react, lay above SiCl₄ on 5 of the 5 fluorides that have both values, where the mark was 5 of 6. No single step's measured barrier was found. RPBE has no dispersion term, so can put a state that dispersion binds, as it does a large adsorbed molecule, far too high. The methods' agreement is therefore also counted without it. A search with twice the effort and another seed led DFT to a highest saddle or a product over 0.1 eV lower in 8 of 28 repeated cases (by up to 1.19 eV), and to another sort of outcome in 3. On bare oxides alone, it found a lower one in 4 of 7. "], "members": [{"member": "GaF₃(01-12) at its fivefold site", "note": "F* + BCl₃ → Cl* + BFCl₂. B goes to a terminal F that isn't bonded to that Ga atom. The B–F bond is already made at the path's start, so its saddle is only a later part's, and an earlier one may lie higher. The path starts after a move of one of the surface's F, whose barrier is unknown. Other bonds have also changed by the path's end. The forms with several ligands are from one search alone. Its starting surface may be metastable. Its own record lists a doubt.", "r²SCAN+rVV10": 0.75, "HSE06-D3(BJ)": 0.74, "rev-vdW-DF2": 0.74, "RPBE": 1.34, "ωB97M-V": 0.72}, {"member": "HfF₄(100)", "note": "F* + BCl₃ → Cl* + BFCl₂. B goes to a terminal F that isn't bonded to that Hf atom. The forms with several ligands are from one search alone. Its starting surface lies 0.1 eV above its lowest form. Its starting surface may be metastable. Its own record lists a doubt.", "r²SCAN+rVV10": 0.2, "HSE06-D3(BJ)": 0.31, "rev-vdW-DF2": 0.49, "RPBE": 1.67, "ωB97M-V": 0.16}, {"member": "InF₃(01-12)", "note": "F* + BCl₃ → Cl* + BFCl₂. B goes to a bridging F that isn't bonded to that In atom. In r²SCAN+rVV10 this path's own products lie 0.5 eV above the saddle. Other bonds have also changed by the path's end. The forms with several ligands are from one search alone. Its starting surface may be metastable. Its own record lists a doubt.", "r²SCAN+rVV10": -0.43, "HSE06-D3(BJ)": -0.39, "rev-vdW-DF2": -0.28, "RPBE": 0.51, "ωB97M-V": -0.43}, {"member": "LaF₃(0001)", "note": "F* + BCl₃ → Cl* + BFCl₂. B goes to a bridging F of the same La atom. The B–F bond forms before the path's start. Any barrier on the way into that adduct is unknown. In r²SCAN+rVV10 this path's own products lie 0.2 eV above the saddle. The forms with several ligands are from one search alone. Its own record lists a doubt. Its saddle is very loose, or another motion's.", "r²SCAN+rVV10": -0.95, "HSE06-D3(BJ)": -1.08, "rev-vdW-DF2": -0.75, "RPBE": 0.14, "ωB97M-V": -1.02}, {"member": "ScF₃(100) at its fivefold site", "note": "F* + BCl₃ → Cl* + BFCl₂. B goes to a terminal F that isn't bonded to that Sc atom. The B–F bond is already made at the path's start, so its saddle is only a later part's, and an earlier one may lie higher. In r²SCAN+rVV10 this path's own products lie 0.4 eV above the saddle. Other bonds have also changed by the path's end. Another bond has changed by its saddle, so its barrier may be partly another reaction's. The forms with several ligands are from one search alone. Its starting surface may be metastable. Other bonds changed too, so its value isn't this step's."}, {"member": "SnF₄(001)", "note": "F* + BCl₃ → Cl* + BFCl₂. B goes to a terminal F that isn't bonded to that Sn atom. The forms with several ligands are from one search alone. Its starting surface lies 0.1 eV above its lowest form. Its starting surface may be metastable. Its own record lists a doubt.", "r²SCAN+rVV10": 0.29, "HSE06-D3(BJ)": 0.4, "rev-vdW-DF2": 0.18, "RPBE": 0.91, "ωB97M-V": 0.26}, {"member": "fluorinated monoclinic HfO₂(-111), with 18.3 F per nm²", "note": "F* + BCl₃ → Cl* + BFCl₂. B goes to a bridging F of the same Hf atom. The B–F bond is already made at the path's start, so its saddle is only a later part's, and an earlier one may lie higher. The path starts after a move of one of the surface's F, whose barrier is unknown. In r²SCAN+rVV10 this path's own products lie 0.3 eV above the saddle. The forms with several ligands are from one search alone. Before this step the metal atom has already moved 2.8 Å from its site. Its own record lists a doubt.", "r²SCAN+rVV10": -0.59, "HSE06-D3(BJ)": -0.48, "rev-vdW-DF2": -0.32, "RPBE": 0.97, "ωB97M-V": -0.75}, {"member": "fluorinated monoclinic ZrO₂(-111), with 18.0 F per nm²", "note": "F* + BCl₃ → Cl* + BFCl₂. B goes to a bridging F that isn't bonded to that Zr atom. The path also pulls the metal atom from its site. The forms with several ligands are from one search alone. Its starting surface may be metastable. Its own record lists a doubt.", "r²SCAN+rVV10": 0.4, "HSE06-D3(BJ)": 0.33, "rev-vdW-DF2": 0.41, "RPBE": 0.82, "ωB97M-V": 0.42}, {"member": "fluorinated α-Al₂O₃(0001), with 10.2 F per nm²", "note": "F* + BCl₃ → Cl* + BFCl₂. B goes to a terminal F that isn't bonded to that Al atom. Once the gas had left, the ligand moved to another atom. The forms with several ligands are from one search alone. Its starting surface may be metastable. No saddle was found on its path, and the barrier is unknown."}, {"member": "fluorinated α-Al₂O₃(0001), with 15.3 F per nm²", "note": "F* + BCl₃ → Cl* + BFCl₂. B goes to a bridging F of the same Al atom. The path also pulls the metal atom from its site. In r²SCAN+rVV10 another proposed path, which wasn't followed, has a saddle 0.3 eV lower. The forms with several ligands are from one search alone. Its own record lists a doubt.", "r²SCAN+rVV10": 1.74, "HSE06-D3(BJ)": 1.71, "rev-vdW-DF2": 1.48, "RPBE": 1.6, "ωB97M-V": 1.75}, {"member": "fluorinated β-Ga₂O₃(010), with 11.6 F per nm²", "note": "F* + BCl₃ → Cl* + BFCl₂. B goes to a terminal F that isn't bonded to that Ga atom. Once the gas had left, the ligand moved to another atom. It's on the prepared surface, which can rebuild to a lower form. The forms with several ligands are from one search alone. Its starting surface may be metastable. No saddle was found on its path, and the barrier is unknown."}, {"member": "α-AlF₃(01-12) at its fivefold site", "note": "F* + BCl₃ → Cl* + BFCl₂. B goes to a terminal F that isn't bonded to that Al atom. Once the gas had left, the ligand moved to another atom. The forms with several ligands are from one search alone. Its starting surface may be metastable. No saddle was found on its path, and the barrier is unknown."}, {"member": "α-AlF₃(01-12) at its sixfold site", "note": "F* + BCl₃ → Cl* + BFCl₂. B goes to a bridging F of the same Al atom. In r²SCAN+rVV10 this path's own products lie 0.5 eV above the saddle. No path was converged up to one of its minima, so a higher saddle may lie there. The forms with several ligands are from one search alone. Its starting surface may be metastable. Its path ends far above the lowest product."}, {"member": "α-AlF₃(01-12) with one added AlF₃ unit", "note": "F* + BCl₃ → Cl* + BFCl₂. B goes to a bridging F of the same Al atom. No path was converged up to one of its minima, so a higher saddle may lie there. Other bonds have also changed by the path's end. Another bond has changed by its saddle, so its barrier may be partly another reaction's. The forms with several ligands are from one search alone. Its starting surface lies 0.1 eV above its lowest form. Its starting surface may be metastable. Its own record lists a doubt.", "r²SCAN+rVV10": 0.47, "HSE06-D3(BJ)": 0.43, "rev-vdW-DF2": 0.54, "RPBE": 1.28, "ωB97M-V": 0.44}, {"member": "β-ZrF₄(100)", "note": "F* + BCl₃ → Cl* + BFCl₂. B goes to a bridging F of the same Zr atom. The forms with several ligands are from one search alone. Its starting surface may be metastable. Its own record lists a doubt.", "r²SCAN+rVV10": 0.37, "HSE06-D3(BJ)": 0.42, "rev-vdW-DF2": 0.49, "RPBE": 1.41, "ωB97M-V": 0.41}], "agreement": {"margin": 0.03, "all methods but RPBE": {"on_each_member's_sign": {"agree": 10, "disagree": 0}, "on_each_pair's_order": {"agree": 36, "disagree": 3, "too_close_to_tell": 6}}, "all methods": {"on_each_member's_sign": {"agree": 7, "disagree": 3}, "on_each_pair's_order": {"agree": 29, "disagree": 12, "too_close_to_tell": 4}}, "HSE06-D3(BJ) against r²SCAN+rVV10": {"on_each_member's_sign": {"agree": 10, "disagree": 0}, "on_each_pair's_order": {"agree": 39, "disagree": 1, "too_close_to_tell": 5}, "mean_difference": 0.014, "mean_absolute_difference_as_percent_of_the_mean_size": 11.3, "mean_absolute_difference_in_changes_between_members_as_percent_of_their_mean_size": 11.5}, "rev-vdW-DF2 against r²SCAN+rVV10": {"on_each_member's_sign": {"agree": 10, "disagree": 0}, "on_each_pair's_order": {"agree": 41, "disagree": 2, "too_close_to_tell": 2}, "mean_difference": 0.073, "mean_absolute_difference_as_percent_of_the_mean_size": 24.1, "mean_absolute_difference_in_changes_between_members_as_percent_of_their_mean_size": 23.5}, "ωB97M-V against r²SCAN+rVV10": {"on_each_member's_sign": {"agree": 10, "disagree": 0}, "on_each_pair's_order": {"agree": 42, "disagree": 0, "too_close_to_tell": 3}, "mean_difference": -0.029, "mean_absolute_difference_as_percent_of_the_mean_size": 6.9, "mean_absolute_difference_in_changes_between_members_as_percent_of_their_mean_size": 7.1}, "RPBE against r²SCAN+rVV10": {"on_each_member's_sign": {"agree": 7, "disagree": 3}, "on_each_pair's_order": {"agree": 32, "disagree": 12, "too_close_to_tell": 1}, "mean_difference": 0.84, "mean_absolute_difference_as_percent_of_the_mean_size": 140.2, "mean_absolute_difference_in_changes_between_members_as_percent_of_their_mean_size": 68.5}}}, {"quantity": "the adsorption energy, in eV", "methods_and_checks": ["A model of a step in thermal atomic layer etching. Materials and reagents are varied systematically, so this pair needn't be a known or workable etch. A star marks what is bound to the surface. Each gas is the one written molecule, though some would condense or form dimers, as those of Al and Ga do strongly. Plane-wave PAW DFT on slabs in the DFT code, with no zero-point terms. A learned potential proposed the structures, r²SCAN+rVV10 converged them, and any other method is a single point on those. This sort missed our check against the temperatures at which chlorosilanes begin to exchange Cl for F on fluoride powders, which tests only an order. Over 14 cases, the path's highest point over the free reagent in r²SCAN+rVV10 put 16 of 22 like pairs (73%) in the measured order, where the mark was 75% and chance gives 50%. No other reagent or sort of surface was tested. Si(CH₃)₄, which doesn't react, lay above SiCl₄ on 5 of the 5 fluorides that have both values, where the mark was 5 of 6. No single step's measured barrier was found. RPBE has no dispersion term, so can put a state that dispersion binds, as it does a large adsorbed molecule, far too high. The methods' agreement is therefore also counted without it. A search with twice the effort and another seed led DFT to a highest saddle or a product over 0.1 eV lower in 8 of 28 repeated cases (by up to 1.19 eV), and to another sort of outcome in 3. On bare oxides alone, it found a lower one in 4 of 7. "], "members": [{"member": "GaF₃(01-12) at its fivefold site", "note": "F* + BCl₃ → Cl* + BFCl₂. The gas is bound as an adduct, by its B to the surface's F. The forms with several ligands are from one search alone. Its starting surface may be metastable. Its own record lists a doubt.", "r²SCAN+rVV10": -1.23, "HSE06-D3(BJ)": -1.11, "rev-vdW-DF2": -0.95, "RPBE": 0.08, "ωB97M-V": -1.21}, {"member": "HfF₄(100)", "note": "F* + BCl₃ → Cl* + BFCl₂. The forms with several ligands are from one search alone. Its starting surface lies 0.1 eV above its lowest form. Its starting surface may be metastable. Its own record lists a doubt. In the adsorbed complex one of the surface's F atoms has also moved 1.7 Å, and bonded to the reacting atom. ", "r²SCAN+rVV10": -0.64, "HSE06-D3(BJ)": -0.5, "rev-vdW-DF2": -0.34, "RPBE": 0.75, "ωB97M-V": -0.72}, {"member": "InF₃(01-12)", "note": "F* + BCl₃ → Cl* + BFCl₂. The gas is bound as an adduct, by its B to the surface's F. The forms with several ligands are from one search alone. Its starting surface may be metastable. Its own record lists a doubt.", "r²SCAN+rVV10": -1.55, "HSE06-D3(BJ)": -1.56, "rev-vdW-DF2": -1.35, "RPBE": -0.39, "ωB97M-V": -1.52}, {"member": "LaF₃(0001)", "note": "F* + BCl₃ → Cl* + BFCl₂. The gas is bound as an adduct, by its B to the surface's F. The forms with several ligands are from one search alone. Its own record lists a doubt.", "r²SCAN+rVV10": -1.23, "HSE06-D3(BJ)": -1.35, "rev-vdW-DF2": -1.0, "RPBE": -0.04, "ωB97M-V": -1.32}, {"member": "ScF₃(100) at its fivefold site", "note": "F* + BCl₃ → Cl* + BFCl₂. The gas is bound as an adduct, by its B to the surface's F. The forms with several ligands are from one search alone. Its starting surface may be metastable. Its own record lists a doubt.", "r²SCAN+rVV10": -1.32, "HSE06-D3(BJ)": -1.27, "rev-vdW-DF2": -1.0, "RPBE": -0.14, "ωB97M-V": -1.31}, {"member": "SnF₄(001)", "note": "F* + BCl₃ → Cl* + BFCl₂. The forms with several ligands are from one search alone. Its starting surface lies 0.1 eV above its lowest form. Its starting surface may be metastable. Its own record lists a doubt.", "r²SCAN+rVV10": -0.31, "HSE06-D3(BJ)": -0.32, "rev-vdW-DF2": -0.28, "RPBE": 0.13, "ωB97M-V": -0.32}, {"member": "fluorinated monoclinic HfO₂(-111), with 18.3 F per nm²", "note": "F* + BCl₃ → Cl* + BFCl₂. The gas is bound as an adduct, by its B to the surface's F. The forms with several ligands are from one search alone. Before this step the metal atom has already moved 2.8 Å from its site. Its own record lists a doubt.", "r²SCAN+rVV10": -0.8, "HSE06-D3(BJ)": -0.69, "rev-vdW-DF2": -0.47, "RPBE": 1.14, "ωB97M-V": -0.97}, {"member": "fluorinated monoclinic ZrO₂(-111), with 18.0 F per nm²", "note": "F* + BCl₃ → Cl* + BFCl₂. The forms with several ligands are from one search alone. Its starting surface may be metastable. Its own record lists a doubt.", "r²SCAN+rVV10": -0.5, "HSE06-D3(BJ)": -0.58, "rev-vdW-DF2": -0.39, "RPBE": 0.37, "ωB97M-V": -0.55}, {"member": "fluorinated α-Al₂O₃(0001), with 10.2 F per nm²", "note": "F* + BCl₃ → Cl* + BFCl₂. The gas is bound as an adduct, by its B to the surface's F. Once the gas had left, the ligand moved to another atom. The forms with several ligands are from one search alone. Its starting surface may be metastable. Its own record lists a doubt.", "r²SCAN+rVV10": -0.51, "HSE06-D3(BJ)": -0.53, "rev-vdW-DF2": -0.35, "RPBE": 0.43, "ωB97M-V": -0.53}, {"member": "fluorinated α-Al₂O₃(0001), with 15.3 F per nm²", "note": "F* + BCl₃ → Cl* + BFCl₂. The forms with several ligands are from one search alone. Its own record lists a doubt.", "r²SCAN+rVV10": -0.33, "HSE06-D3(BJ)": -0.42, "rev-vdW-DF2": -0.29, "RPBE": 0.2, "ωB97M-V": -0.36}, {"member": "fluorinated β-Ga₂O₃(010), with 11.6 F per nm²", "note": "No reliable value was found."}, {"member": "α-AlF₃(01-12) at its fivefold site", "note": "F* + BCl₃ → Cl* + BFCl₂. The gas is bound as an adduct, by its B to the surface's F. Once the gas had left, the ligand moved to another atom. The forms with several ligands are from one search alone. Its starting surface may be metastable. Its own record lists a doubt.", "r²SCAN+rVV10": -1.11, "HSE06-D3(BJ)": -1.04, "rev-vdW-DF2": -0.85, "RPBE": 0.13, "ωB97M-V": -1.12}, {"member": "α-AlF₃(01-12) at its sixfold site", "note": "F* + BCl₃ → Cl* + BFCl₂. The gas is bound as an adduct, by its B to the surface's F. The forms with several ligands are from one search alone. Its starting surface may be metastable. Its own record lists a doubt.", "r²SCAN+rVV10": -1.1, "HSE06-D3(BJ)": -1.03, "rev-vdW-DF2": -0.84, "RPBE": 0.17, "ωB97M-V": -1.11}, {"member": "α-AlF₃(01-12) with one added AlF₃ unit", "note": "F* + BCl₃ → Cl* + BFCl₂. The gas is bound as an adduct, by its B to the surface's F. The forms with several ligands are from one search alone. Its starting surface lies 0.1 eV above its lowest form. Its starting surface may be metastable. Its own record lists a doubt.", "r²SCAN+rVV10": -1.12, "HSE06-D3(BJ)": -1.03, "rev-vdW-DF2": -0.83, "RPBE": 0.17, "ωB97M-V": -1.11}, {"member": "β-ZrF₄(100)", "note": "F* + BCl₃ → Cl* + BFCl₂. The forms with several ligands are from one search alone. Its starting surface may be metastable. Its own record lists a doubt.", "r²SCAN+rVV10": -0.53, "HSE06-D3(BJ)": -0.48, "rev-vdW-DF2": -0.35, "RPBE": 0.51, "ωB97M-V": -0.55}], "agreement": {"margin": 0.03, "all methods but RPBE": {"on_each_member's_sign": {"agree": 14, "disagree": 0}, "on_each_pair's_order": {"agree": 79, "disagree": 2, "too_close_to_tell": 10}}, "all methods": {"on_each_member's_sign": {"agree": 3, "disagree": 11}, "on_each_pair's_order": {"agree": 60, "disagree": 21, "too_close_to_tell": 10}}, "HSE06-D3(BJ) against r²SCAN+rVV10": {"on_each_member's_sign": {"agree": 14, "disagree": 0}, "on_each_pair's_order": {"agree": 79, "disagree": 2, "too_close_to_tell": 10}, "mean_difference": 0.0264, "mean_absolute_difference_as_percent_of_the_mean_size": 8.4, "mean_absolute_difference_in_changes_between_members_as_percent_of_their_mean_size": 20.4}, "rev-vdW-DF2 against r²SCAN+rVV10": {"on_each_member's_sign": {"agree": 14, "disagree": 0}, "on_each_pair's_order": {"agree": 79, "disagree": 1, "too_close_to_tell": 11}, "mean_difference": 0.214, "mean_absolute_difference_as_percent_of_the_mean_size": 24.3, "mean_absolute_difference_in_changes_between_members_as_percent_of_their_mean_size": 23.8}, "ωB97M-V against r²SCAN+rVV10": {"on_each_member's_sign": {"agree": 14, "disagree": 0}, "on_each_pair's_order": {"agree": 82, "disagree": 0, "too_close_to_tell": 9}, "mean_difference": -0.03, "mean_absolute_difference_as_percent_of_the_mean_size": 4.6, "mean_absolute_difference_in_changes_between_members_as_percent_of_their_mean_size": 12.0}, "RPBE against r²SCAN+rVV10": {"on_each_member's_sign": {"agree": 3, "disagree": 11}, "on_each_pair's_order": {"agree": 61, "disagree": 19, "too_close_to_tell": 11}, "mean_difference": 1.13, "mean_absolute_difference_as_percent_of_the_mean_size": 128.6, "mean_absolute_difference_in_changes_between_members_as_percent_of_their_mean_size": 85.0}}}, {"quantity": "the reaction energy, in eV", "methods_and_checks": ["A model of a step in thermal atomic layer etching. Materials and reagents are varied systematically, so this pair needn't be a known or workable etch. A star marks what is bound to the surface. Each gas is the one written molecule, though some would condense or form dimers, as those of Al and Ga do strongly. Plane-wave PAW DFT on slabs in the DFT code, with no zero-point terms. A learned potential proposed the structures, r²SCAN+rVV10 converged them, and any other method is a single point on those. This sort missed our check against the temperatures at which chlorosilanes begin to exchange Cl for F on fluoride powders, which tests only an order. Over 14 cases, the path's highest point over the free reagent in r²SCAN+rVV10 put 16 of 22 like pairs (73%) in the measured order, where the mark was 75% and chance gives 50%. No other reagent or sort of surface was tested. Si(CH₃)₄, which doesn't react, lay above SiCl₄ on 5 of the 5 fluorides that have both values, where the mark was 5 of 6. No single step's measured barrier was found. RPBE has no dispersion term, so can put a state that dispersion binds, as it does a large adsorbed molecule, far too high. The methods' agreement is therefore also counted without it. A search with twice the effort and another seed led DFT to a highest saddle or a product over 0.1 eV lower in 8 of 28 repeated cases (by up to 1.19 eV), and to another sort of outcome in 3. On bare oxides alone, it found a lower one in 4 of 7. "], "members": [{"member": "GaF₃(01-12) at its fivefold site", "note": "F* + BCl₃ → Cl* + BFCl₂. The forms with several ligands are from one search alone. Its starting surface may be metastable. Other bonds changed too, so its value isn't this step's."}, {"member": "HfF₄(100)", "note": "F* + BCl₃ → Cl* + BFCl₂. Its starting surface may be metastable. The surfaces before and after are each in the lowest form that was found with the ligand on that atom, and not the path's own. Its own record lists a doubt.", "r²SCAN+rVV10": -0.01, "rev-vdW-DF2": 0.04, "RPBE": 0.26, "HSE06-D3(BJ)": -0.05, "ωB97M-V": -0.03}, {"member": "InF₃(01-12)", "note": "F* + BCl₃ → Cl* + BFCl₂. The forms with several ligands are from one search alone. Its starting surface may be metastable. The surface after is in the lowest form that was found with the ligand on that atom, and not the path's own. In that form, 1 Cl lies under the surface, and no way there was calculated. So that state's energy isn't that of binding on top. Its own record lists a doubt. ", "r²SCAN+rVV10": -0.51, "rev-vdW-DF2": -0.51, "RPBE": -0.27, "HSE06-D3(BJ)": -0.57, "ωB97M-V": -0.57}, {"member": "LaF₃(0001)", "note": "F* + BCl₃ → Cl* + BFCl₂. The forms with several ligands are from one search alone. Its own record lists a doubt.", "r²SCAN+rVV10": -0.72, "HSE06-D3(BJ)": -0.81, "rev-vdW-DF2": -0.62, "RPBE": -0.43, "ωB97M-V": -0.79}, {"member": "ScF₃(100) at its fivefold site", "note": "F* + BCl₃ → Cl* + BFCl₂. The forms with several ligands are from one search alone. Its starting surface may be metastable. Other bonds changed too, so its value isn't this step's."}, {"member": "SnF₄(001)", "note": "F* + BCl₃ → Cl* + BFCl₂. Its starting surface may be metastable. The surfaces before and after are each in the lowest form that was found with the ligand on that atom, and not the path's own. In that form, 1 Cl lies under the surface, and no way there was calculated. So that state's energy isn't that of binding on top. r²SCAN+rVV10 chose those forms, and in RPBE the path's own product is lower. Its own record lists a doubt.", "r²SCAN+rVV10": -0.15, "rev-vdW-DF2": -0.21, "RPBE": -0.08, "HSE06-D3(BJ)": -0.23, "ωB97M-V": -0.13}, {"member": "fluorinated monoclinic HfO₂(-111), with 18.3 F per nm²", "note": "F* + BCl₃ → Cl* + BFCl₂. The forms with several ligands are from one search alone. Before this step the metal atom has already moved 2.8 Å from its site. The surface after is in the lowest form that was found with the ligand on that atom, and not the path's own. Its own record lists a doubt.", "r²SCAN+rVV10": -0.42, "rev-vdW-DF2": -0.39, "RPBE": -0.23, "HSE06-D3(BJ)": -0.5, "ωB97M-V": -0.46}, {"member": "fluorinated monoclinic ZrO₂(-111), with 18.0 F per nm²", "note": "No reliable value was found."}, {"member": "fluorinated α-Al₂O₃(0001), with 10.2 F per nm²", "note": "F* + BCl₃ → Cl* + BFCl₂. Once the gas had left, the ligand moved to another atom. A first search with the ligand held on the reacting atom put it 1.4 eV higher in r²SCAN+rVV10. The forms with several ligands are from one search alone. Its starting surface may be metastable. Its own record lists a doubt.", "r²SCAN+rVV10": -0.41, "HSE06-D3(BJ)": -0.47, "rev-vdW-DF2": -0.35, "RPBE": -0.28, "ωB97M-V": -0.45}, {"member": "fluorinated α-Al₂O₃(0001), with 15.3 F per nm²", "note": "F* + BCl₃ → Cl* + BFCl₂. The forms with several ligands are from one search alone. The surface after is in the lowest form that was found with the ligand on that atom, and not the path's own. r²SCAN+rVV10 chose that product, and in RPBE the path's own is lower. Its own record lists a doubt.", "r²SCAN+rVV10": 0.83, "rev-vdW-DF2": 0.8, "RPBE": 1.05, "HSE06-D3(BJ)": 0.66, "ωB97M-V": 0.72}, {"member": "fluorinated β-Ga₂O₃(010), with 11.6 F per nm²", "note": "F* + BCl₃ → Cl* + BFCl₂. Once the gas had left, the ligand moved to another atom. A first search with the ligand held on the reacting atom put it 1.3 eV higher in r²SCAN+rVV10. It's on the prepared surface, which can rebuild to a lower form. The forms with several ligands are from one search alone. Its starting surface may be metastable.", "r²SCAN+rVV10": -0.94, "HSE06-D3(BJ)": -0.99, "rev-vdW-DF2": -0.89, "RPBE": -0.73, "ωB97M-V": -1.0}, {"member": "α-AlF₃(01-12) at its fivefold site", "note": "F* + BCl₃ → Cl* + BFCl₂. Once the gas had left, the ligand moved to another atom. The forms with several ligands are from one search alone. Its starting surface may be metastable. Other bonds changed too, so its value isn't this step's."}, {"member": "α-AlF₃(01-12) at its sixfold site", "note": "F* + BCl₃ → Cl* + BFCl₂. The forms with several ligands are from one search alone. Its starting surface may be metastable. The surface after is in the lowest form that was found with the ligand on that atom, and not the path's own. In that form, 1 Cl lies under the surface, and no way there was calculated. So that state's energy isn't that of binding on top. Its own record lists a doubt. ", "r²SCAN+rVV10": 0.73, "rev-vdW-DF2": 0.61, "RPBE": 0.51, "HSE06-D3(BJ)": 0.52, "ωB97M-V": 0.62}, {"member": "α-AlF₃(01-12) with one added AlF₃ unit", "note": "F* + BCl₃ → Cl* + BFCl₂. Its starting surface may be metastable. The surfaces before and after are each in the lowest form that was found with the ligand on that atom, and not the path's own. In that form the metal atom has moved by 4.8 Å, and the value includes that. Its own record lists a doubt.", "r²SCAN+rVV10": -0.08, "rev-vdW-DF2": -0.07, "RPBE": 0.01, "HSE06-D3(BJ)": -0.17, "ωB97M-V": -0.13}, {"member": "β-ZrF₄(100)", "note": "F* + BCl₃ → Cl* + BFCl₂. The forms with several ligands are from one search alone. Its starting surface may be metastable. Other bonds changed too, so its value isn't this step's."}], "agreement": {"margin": 0.03, "all methods but RPBE": {"on_each_member's_sign": {"agree": 9, "disagree": 1}, "on_each_pair's_order": {"agree": 43, "disagree": 0, "too_close_to_tell": 2}}, "all methods": {"on_each_member's_sign": {"agree": 8, "disagree": 1, "too_close_to_tell": 1}, "on_each_pair's_order": {"agree": 42, "disagree": 1, "too_close_to_tell": 2}}, "rev-vdW-DF2 against r²SCAN+rVV10": {"on_each_member's_sign": {"agree": 9, "disagree": 0, "too_close_to_tell": 1}, "on_each_pair's_order": {"agree": 44, "disagree": 0, "too_close_to_tell": 1}, "mean_difference": 0.009, "mean_absolute_difference_as_percent_of_the_mean_size": 10.6, "mean_absolute_difference_in_changes_between_members_as_percent_of_their_mean_size": 11.4}, "HSE06-D3(BJ) against r²SCAN+rVV10": {"on_each_member's_sign": {"agree": 9, "disagree": 0, "too_close_to_tell": 1}, "on_each_pair's_order": {"agree": 44, "disagree": 0, "too_close_to_tell": 1}, "mean_difference": -0.093, "mean_absolute_difference_as_percent_of_the_mean_size": 19.4, "mean_absolute_difference_in_changes_between_members_as_percent_of_their_mean_size": 8.7}, "ωB97M-V against r²SCAN+rVV10": {"on_each_member's_sign": {"agree": 9, "disagree": 0, "too_close_to_tell": 1}, "on_each_pair's_order": {"agree": 43, "disagree": 0, "too_close_to_tell": 2}, "mean_difference": -0.054, "mean_absolute_difference_as_percent_of_the_mean_size": 12.1, "mean_absolute_difference_in_changes_between_members_as_percent_of_their_mean_size": 6.8}, "RPBE against r²SCAN+rVV10": {"on_each_member's_sign": {"agree": 8, "disagree": 0, "too_close_to_tell": 2}, "on_each_pair's_order": {"agree": 43, "disagree": 0, "too_close_to_tell": 2}, "mean_difference": 0.149, "mean_absolute_difference_as_percent_of_the_mean_size": 40.2, "mean_absolute_difference_in_changes_between_members_as_percent_of_their_mean_size": 23.5}}}]}